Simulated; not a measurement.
{"formula": "Sc6RhSn2", "space_group": "P-62m", "property": "magnetic ground state among collinear orders", "method": {"name": "r²SCAN", "program": "dft", "known_error": "On metals with no moment on V to Ni or in an f shell in our tests, it told rightly whether a magnet has a net moment or is an antiferromagnet in 4 of 7, gave moments to 7 of 18 that have no magnetic order, and made weak magnets' moments several times too large. Its competing phases and elements may have used any of our builds. Put on one zero, their energies agreed within 0.13 meV per atom in nine of ten, but about one magnetic run in fifty ended in another state."}, "notes": ["The moments are spins alone, and a site's is that within a sphere whose radius is about 0.4 of its atom's shortest bond.", "A label such as Sc1 counts that element's sites, in the structure's order.", "The values with spin–orbit coupling rest on a further run, with no atom moved and the spins started along c. All the others leave it out.", "The polarisation is averaged over about 0.1 eV.", "r²SCAN can give a metal moments that are too large, or that the real one lacks, and can choose the wrong order."], "caution": "Some of these results are doubtful; see the notes after them.", "structure": {"cell": {"a": 7.99, "c": 3.654}, "sites": [["Sc", "3f", 0.3936, 0, 0], ["Sc", "3g", 0.757, 0, 0.5], ["Rh", "1a", 0, 0, 0], ["Sn", "2d", "1/3", "2/3", 0.5]], "relaxed_in": "r²SCAN", "starting_structure": "a calculated one from the Alexandria database"}, "values": {"magnetic_order": "ferromagnetic", "kind_of_order_is_decided_in_this_method": true, "net_moment_μB_per_formula_unit": 3.01, "magnetisation_T": 0.17, "site_moments_μB": {"Sc1": 0.36, "Sc2": 0.18, "Rh": 0.1, "Sn": -0.05}, "spin_polarisation_at_fermi_level_percent": 39, "with_spin_orbit": {"sizes_of_spin_moments_μB": {"Sc": {"from": 0.17, "to": 0.33}}, "net_spin_moment_μB_per_formula_unit": 2.78}, "without_it_on_the_same_k_points": {"sizes_of_spin_moments_μB": {"Sc": {"from": 0.17, "to": 0.33}}, "net_spin_moment_μB_per_formula_unit": 2.77}, "list_of_orders": [{"order": "parallel spins", "energy_meV_per_magnetic_atom": 0}, {"order": "spins opposed in all of the Sc1–Sc2 pairs at 7.24 Å (0.2 μB on only 1/3 of the Sc)", "energy_meV_per_magnetic_atom": 34}, {"order": "parallel spins on Sc1 (0.2 μB on only 1/6 of the Sc)", "energy_meV_per_magnetic_atom": 56}, {"order": "no moments", "energy_meV_per_magnetic_atom": 61}]}, "ground_state": {"method": "r²SCAN", "program": "dft", "energy_above_hull_meV_per_atom": 32}, "notes_on_the_results": {"notes": ["By their coarse meshes of k-points, the list's energies can be several meV off.", "This is the lowest state found from seven collinear starts. The list's distances and energies, per magnetic atom, are from rougher runs with fewer k-points, on the structure relaxed from parallel spins. With the two compared states relaxed and with the full k-points, the best other state lies 30 meV per magnetic atom higher. The atoms that count as magnetic here are half of the Sc."]}}